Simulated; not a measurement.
{"formula": "Y2MnIr3Si4", "space_group": "P-4m2", "property": "magnetic ground state among collinear orders", "method": {"name": "r²SCAN", "program": "dft", "known_error": "On metals of V to Ni other than oxides and halides in our tests, it told rightly whether a magnet has a net moment or is an antiferromagnet in 82 of 96, made strong magnets' net moments 14% too large on average, and gave moments to 13 of 22 that have no magnetic order. Its competing phases and elements may have used any of our builds. Put on one zero, their energies agreed within 0.13 meV per atom in nine of ten, but about one magnetic run in fifty ended in another state."}, "notes": ["The moments are spins alone, and a site's is that within a sphere whose radius is about 0.4 of its atom's shortest bond.", "A label such as Ir2 counts that element's sites, in the structure's order.", "The values with spin–orbit coupling rest on a further run, with no atom moved and the spins started along c. All the others leave it out.", "Plain r²SCAN's moments in the antiferromagnetic metals that we tested were about right where the measured ones are large, but 1 to 2 μB too high where those are about 2 μB or less. Plain r²SCAN also gives moments, small or large, to many metals that have no magnetic order."], "caution": "Some of these results are doubtful; see the notes after them.", "structure": {"cell": {"a": 4.058, "c": 10.127}, "sites": [["Y", "2g", 0, 0.5, 0.2537], ["Mn", "1a", 0, 0, 0], ["Ir", "1b", 0.5, 0.5, 0], ["Ir", "2g", 0, 0.5, 0.6262], ["Si", "1c", 0.5, 0.5, 0.5], ["Si", "1d", 0, 0, 0.5], ["Si", "2g", 0, 0.5, 0.8618]], "relaxed_in": "r²SCAN", "starting_structure": "a calculated one from the Alexandria database"}, "values": {"magnetic_order": "antiferromagnetic", "kind_of_order_is_decided_in_this_method": true, "net_moment_μB_per_formula_unit": 0.0, "site_moments_μB": {"Mn": [3.3, -3.3], "Ir2": [0.04, -0.04, 0.0], "Si3": [0.05, -0.05, 0.0]}, "with_spin_orbit": {"sizes_of_spin_moments_μB": {"Mn": 3.29}}, "without_it_on_the_same_k_points": {"sizes_of_spin_moments_μB": {"Mn": 3.3}}, "list_of_orders": [{"order": "the ground state's order (spins opposed in half of the Mn–Mn pairs at 4.05 Å and none at 10.14 Å)", "energy_meV_per_magnetic_atom": -54}, {"order": "spins opposed in half of the Mn–Mn pairs at 4.05 Å and all at 10.14 Å", "energy_meV_per_magnetic_atom": -49}, {"order": "spins opposed in none of the Mn–Mn pairs at 4.05 Å and all at 10.14 Å", "energy_meV_per_magnetic_atom": -2.1}, {"order": "parallel spins", "energy_meV_per_magnetic_atom": 0}, {"order": "spins opposed in all of the Mn–Mn pairs at 4.05 Å and all at 10.14 Å", "energy_meV_per_magnetic_atom": 93}]}, "ground_state": {"method": "r²SCAN", "program": "dft", "energy_above_hull_meV_per_atom": 60}, "notes_on_the_results": {"notes": ["By their coarse meshes of k-points, the list's energies can be several meV off.", "Spins are opposed in half of the Mn–Mn pairs at 4.06 Å and in all at 5.74 Å. The spins form alternating (100) layers, 4.1 Å apart.", "This is the lowest state found from six collinear starts. The list's distances and energies, per Mn, are from rougher runs with fewer k-points, on the structure relaxed from parallel spins. With the two compared states relaxed and with the full k-points, this state lies 59 meV per Mn below parallel spins. The list leaves out further states, from +97 up."]}}